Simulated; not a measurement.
{"formula": "Cd2TeSe", "space_group": "P-4m2", "property": "Raman spectrum", "method": {"name": "harmonic modes at Γ, from force constants by displacements in r²SCAN+rVV10, and Born charges and Raman tensors by perturbation theory in r²SCAN, with Placzek's formula for a powder's areas at 532 nm and 300 K, off resonance", "program": "The DFT code, with our own scripts for the modes, their symmetries and their areas", "known_error": "In our tests on 40 insulators, half of 110 measured Raman lines were met within 1.4%, and nine in ten within 7%; the line of largest area was the one that is measured strongest in 8 of 10 crystals (whose spectra we took from memory), and no efficiency was set against a measured one."}, "notes": ["Strongest means of largest area. Widths aren't calculated, and a narrow line may stand taller.", "Only a few kinds of bond are examined in naming a mode's motion, so it may also stretch others.", "The values leave out spin–orbit coupling.", "The remaining notes are on the crystal's structure and ground state.", "Without spin–orbit coupling, a narrow gap in r²SCAN+rVV10 of a compound of Sb, Te, Hg or Tl can be too wide as well as too narrow.", "With spin–orbit coupling a gap in r²SCAN+rVV10 is usually too narrow, so it needn't be nearer the real one than the gap without."], "caution": "Some of these results are doubtful; see the notes after them.", "values": {"lines_allowed_by_symmetry": 6, "strongest_line_cm-1": 134, "strongest_line_percent_of_area": 80, "strongest_line_efficiency_1e-9_per_cm_per_sr": 600, "total_efficiency_1e-9_per_cm_per_sr": 750, "lines": [{"frequency_cm-1": 35, "symmetry": "E", "area_percent_of_strongest": null, "kinetic_energy_and_motion": "Cd 67%, Te 18%"}, {"frequency_cm-1": 134, "symmetry": "A1", "area_percent_of_strongest": 100, "kinetic_energy_and_motion": "Cd 100%"}, {"frequency_cm-1": 143, "symmetry": "B2", "area_percent_of_strongest": 1, "kinetic_energy_and_motion": "Te 69%, Cd 27%; stretches Cd–Te"}, {"frequency_cm-1": 148, "symmetry": "E", "area_percent_of_strongest": 9, "kinetic_energy_and_motion": "Cd 50%, Te 46%; stretches Cd–Te"}, {"frequency_cm-1": 161, "symmetry": "B2", "area_percent_of_strongest": 5, "kinetic_energy_and_motion": "Se 79%, Cd 20%; stretches Cd–Se"}, {"frequency_cm-1": 170, "symmetry": "E", "area_percent_of_strongest": 10, "kinetic_energy_and_motion": "Se 63%, Cd 31%; stretches Cd–Se"}], "optical_modes_by_where_symmetry_allows_them": {"Raman": "A1", "Raman and infrared": "2B2 + 3E"}, "mean_electronic_permittivity": 7.11}, "structure": {"cell": {"a": 4.47, "c": 6.284}, "sites": [["Cd", "2g", 0, 0.5, 0.2679], ["Te", "1a", 0, 0, 0], ["Se", "1c", 0.5, 0.5, 0.5]], "relaxed_in": "r²SCAN+rVV10", "starting_structure": "a calculated one from the Materials Project"}, "ground_state": {"method": "r²SCAN+rVV10", "program": "dft", "energy_above_hull_meV_per_atom": 15, "magnetic_order": "none"}, "notes_on_the_results": {"notes": ["Its lines under 50 cm⁻¹ aren't counted among the strongest, in the shares or in the efficiencies. They lie close to the laser's own line, and their areas go nearly as the inverse square of an unsure frequency. As calculated, and in percent of the strongest line above 50 cm⁻¹, the area is 21 at 35 cm⁻¹.", "In the vibration at 134 cm⁻¹, with the largest move of an atom taken as 0.1 Å, the first-order changes of length include +0.05 Å for Cd–Se (2.67 Å long) and −0.06 Å for Cd–Te (2.80 Å long).", "With a least direct gap of only 0.92 eV in r²SCAN+rVV10, the Raman strengths are rough, and in our test a gap of 1.2 eV gave ZnO the wrong strongest line. They grow fast as a gap narrows, so any error in the gap shows in them, and a laser of 2.33 eV that is near the real gap, or above it, gives other strengths, by resonance.", "Polar modes are given at their transverse frequencies, with only the Raman area that is scattered within about 15 cm⁻¹ of those. Their longitudinal and oblique waves scatter at other frequencies, up to 191 cm⁻¹, and are left out of the lines, the total and the shares.", "A separate calculation of its harmonic spectrum, by frozen waves, found no imaginary mode at its own wavevectors."]}, "run_times": {"this_property": ["r²SCAN+rVV10 finite-difference Γ-point phonons with their ground state (4 atoms, 245 k-points): 49 s on 4 vCPUs (AMD EPYC 9R45).", "r²SCAN DFPT permittivity and Born charges with their ground state (4 atoms, 245 k-points, 1,296-point k-mesh for the density and further k-points of its own for the field's response): 49 s on 4 vCPUs (Intel Xeon 6975P-C).", "r²SCAN DFPT Raman tensors and χ⁽²⁾ with their ground state (4 atoms, 100 k-points, 1,960-point k-mesh for the density and further k-points of its own for the field's response): 3.1 min on 16 vCPUs (AMD EPYC).", "Together these used 56 vCPU-minutes."]}}